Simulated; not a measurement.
{"formula": "Zr4InC3", "space_group": "P6_3/mmc", "property": "relaxed structure and formation energy", "method": {"name": "r²SCAN", "program": "dft", "known_error": "On alloys and other crystals with few anions or none in our tests, it missed measured formation enthalpies by 0.05 eV per atom and volumes by 1.5% on average. Its competing phases and elements may have used any of our builds. Put on one zero, their energies agreed within 0.13 meV per atom in nine of ten, but about one magnetic run in fifty ended in another state."}, "notes": ["A learned potential took the relaxation's first steps, and DFT finished it. No distortion of lower symmetry was looked for, except any that an order of spins or orbitals brings, so the crystal may be unstable against one.", "The hull is built from a list of measured and predicted phases of these elements, in the same method. Most of those were relaxed by a learned potential and then loosely by DFT, which in a few left the potential's cell as it was.", "In our tests the cohesive energies of 22 transition metals missed by 0.4 eV per atom on average, and a compound carries its elements' errors in proportion.", "The states at the Fermi level are averaged over about 0.1 eV.", "A label such as Zr1 counts that element's sites, in the structure's order.", "The formation energy is relative to ω-Zr (lower in r²SCAN than its usual form), tetragonal In and graphite.", "Our list of phases has no other structure of this formula, so none was compared."], "structure": {"cell": {"a": 3.361, "c": 25.765}, "sites": [["Zr", "4e", 0, 0, 0.1522], ["Zr", "4f", "1/3", "2/3", 0.0505], ["In", "2c", "1/3", "2/3", 0.25], ["C", "2a", 0, 0, 0], ["C", "4f", "1/3", "2/3", 0.608]], "relaxed_in": "r²SCAN", "before_relaxation": {"source": "a calculated one from the Open Quantum Materials Database", "space_group": "P6_3/mmc", "cell": {"a": 3.369, "c": 25.834}, "sites": [["Zr", "4e", 0, 0, 0.1521], ["Zr", "4f", "1/3", "2/3", 0.0505], ["In", "2c", "1/3", "2/3", 0.25], ["C", "2a", 0, 0, 0], ["C", "4f", "1/3", "2/3", 0.6079]]}}, "values": {"formation_energy_eV_per_atom": -0.938, "energy_above_hull_meV_per_atom": 0, "cohesive_energy_eV_per_atom": 6.94, "band_gap_eV": 0.0, "states_at_fermi_level_per_eV_per_atom": 0.21, "unenhanced_sommerfeld_coefficient_mJ_per_K2_per_mol_of_atoms": 0.49, "density_g_per_cm3": 6.79, "volume_Å3_per_atom": 15.76, "magnetic_order": "none", "dimensions_of_bonding": 3, "is_polar": false, "nearest_neighbours_Å": {"Zr–C": 2.25, "Zr–In": 3.18}, "neighbours": {"Zr1": "3 C at 2.25 Å, 3 In at 3.18 Å and 9 Zr (3 at 3.26 and 6 at 3.36 Å)", "Zr2": "6 C (3 at 2.34 and 3 at 2.44 Å) and 12 Zr (3 at 3.25, 3 at 3.26 and 6 at 3.36 Å) [ZrC₆ octahedron]", "In": "6 Zr at 3.18 Å and 6 In at 3.36 Å [anticuboctahedron]", "C1": "6 Zr at 2.34 Å", "C2": "6 Zr (3 at 2.25 and 3 at 2.44 Å)"}, "lowest_mixture_of_other_formulas": [{"formula": "Zr3InC2", "space_group": "P6_3/mmc", "share_of_atoms": 0.75, "formation_energy_eV_per_atom": -0.916, "structure_is_from": "Alexandria"}, {"formula": "ZrC", "space_group": "Fm-3m", "share_of_atoms": 0.25, "formation_energy_eV_per_atom": -1.003, "structure_is_from": "the Materials Project"}], "energy_above_that_mixture_meV_per_atom": 0}, "notes_on_the_results": {"notes": ["Through its 3 C, Zr1 shares edges with 3 Zr, and corners with 9 Zr (Zr–C–Zr 97 to 173°). Through its 6 C, Zr2 shares edges with 12 Zr, and corners with 6 Zr (Zr–C–Zr 173 to 180°). That count leaves out In.", "The relaxed crystal is itself among the listed phases, one from OQMD.", "No lower state came from starting with parallel spins."]}, "run_times": {"relaxation_and_ground_state": ["The learned potential PET-MAD, first guess at the structure, which DFT may not use (16 atoms): 15 s on 4 vCPUs (AMD EPYC).", "r²SCAN single point, 5 runs (16 atoms): from 7 s (49 k-points, spin-polarised) to 41 s (242 k-points, light settings) on 4 vCPUs, summing to 2.2 min.", "r²SCAN relaxation (16 atoms, 242 k-points, 5 steps): 13 s on 4 vCPUs (AMD EPYC 9R45).", "r²SCAN single point with band energies (16 atoms, 288 k-points, bands at 106 k-points): 35 s on 4 vCPUs (Intel Xeon 6975P-C).", "Together these used 13 vCPU-minutes."]}}